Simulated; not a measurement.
{"formula": "SrCa2Cl6", "space_group": "P-31m", "property": "band gap", "method": {"name": "HSE06, without phonons or spin–orbit coupling, but for the values that name the coupling", "program": "dft"}, "structure": {"cell": {"a": 6.973, "c": 6.171}, "sites": [["Sr", "1a", 0, 0, 0], ["Ca", "2d", "1/3", "2/3", 0.5], ["Cl", "6k", 0.3482, 0, 0.2573]], "relaxed_in": "r²SCAN+rVV10", "starting_structure": "a calculated one, made by putting other elements into a structure from the Materials Project or the Crystallography Open Database and relaxing it with the learned potential PET-OMat"}, "values": {"band_gap_eV": 6.98, "gap_type": "direct", "valence_top_at": "Γ", "conduction_bottom_at": "Γ", "least_direct_gap_eV": 6.98, "band_gap_with_spin_orbit_eV": 6.97}, "ground_state": {"method": "r²SCAN+rVV10", "program": "dft", "energy_above_hull_meV_per_atom": 31, "band_gap_eV": 6.14, "magnetic_order": "none"}, "notes_on_the_results": {"notes": ["The gap with spin–orbit coupling is HSE06's, less the 0.01 eV that the coupling takes from the gap in r²SCAN on this structure."], "on_the_method": {"known_error": "In our tests on 19 halides to which it gave over 6 eV, HSE06 was 2 eV narrower than the measured gap on average."}}, "run_times": {"this_property": ["HSE06 single point with band energies (9 atoms, 3×3×3 k-mesh, bands at 4 k-points): 10 s on 16 vCPUs (AMD EPYC).", "r²SCAN single point, 2 runs (9 atoms): 10 s (4×4×4 k-mesh) and 15 s (150 k-points) on 4 vCPUs (Intel Xeon).", "r²SCAN single point with band energies, 2 runs (9 atoms, 4×4×4 k-mesh): 12 s (bands at 9 k-points) and 22 s (bands at 49 k-points) on 4 vCPUs (Intel Xeon).", "r²SCAN+SOC single point with band energies (9 atoms, 4×4×4 k-mesh, with a search for the band edges over many further k-points): 14 s on 16 vCPUs (Intel Xeon).", "Together these used 10 vCPU-minutes.", "Of these, the runs added for a study of the band edges with spin–orbit coupling (methods run: r²SCAN, r²SCAN+SOC) used 7.7 vCPU-minutes.", "A calculation may also rest on runs that weren't added for it."]}}